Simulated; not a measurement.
{"formula": "K3AgZn2F9", "space_group": "P-3m1", "property": "Bader charges", "method": {"name": "r²SCAN, with Bader's analysis of the density", "program": "our DFT code", "known_error": "In our tests on over 100 crystals, our DFT code's and VASP's mean charges of an element differed by 0.01 e in the median, and by about 0.3 e at most, in perchlorates, where our DFT code's match a calculation with all the electrons."}, "notes": ["A Bader charge is not an oxidation state: in a salt it's usually smaller, and in an alloy it also counts how the atoms share the space.", "Our own script averages the atoms' charges, and gives any maximum of the density on a bond between two like atoms of a non-metal or metalloid to those atoms.", "Electrons between the atoms, as in an electride, count as an atom's unless the density has a maximum there.", "The remaining notes are on the crystal's structure and ground state.", "Without a U, r²SCAN can turn an insulating oxide or halide with moments into a metal.", "r²SCAN can give a metal moments that are too large, or that the real one lacks, and can choose the wrong order."], "caution": "The crystal's structure or ground state is in some doubt; see the notes after the results.", "structure": {"cell": {"a": 5.842, "c": 7.205}, "sites": [["K", "1a", 0, 0, 0], ["K", "2d", "1/3", "2/3", 0.3355], ["Ag", "1b", 0, 0, 0.5], ["Zn", "2d", "1/3", "2/3", 0.8446], ["F", "3e", 0.5, 0, 0], ["F", "6i", 0.1748, 0.8252, 0.6807]], "relaxed_in": "r²SCAN", "starting_structure": "a calculated one from the Alexandria database"}, "values": {"mean_charges_e": {"K": 0.9, "Ag": 1.19, "Zn": 1.54, "F": -0.78}, "mean_basin_volumes_Å3": {"K": 18.7, "Ag": 14.4, "Zn": 8.2, "F": 14.0}}, "ground_state": {"method": "r²SCAN", "program": "our DFT code", "energy_above_hull_meV_per_atom": 24, "magnetic_order": "ferromagnetic", "kind_of_order_is_decided_in_this_method": false}, "notes_on_the_results": {"notes": ["The remaining notes are on the crystal's structure and ground state.", "The magnetic order is undecided, since the lowest states are too close to rank with confidence.", "The Ag ions lie on a symmetry axis and, by a rough count from the net moment, may have their d level partly filled. Uniform strains that split it led to no clearly lower state, but no run started from a Jahn–Teller distortion that alternates from ion to ion. So r²SCAN could have missed a gap that needs such a distortion, or an order of the orbitals or charges.", "The ground state's Fermi level lies about 0.3 eV below a gap of about 3.4 eV, with 1 hole between them for every 15 atoms."]}, "run_times": {"this_property": ["Our DFT code, r²SCAN single point with Bader charges (15 atoms, 486 k-points, spin-polarised): 37 s on 16 vCPUs (Intel Xeon)."]}}